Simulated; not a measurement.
{"formula": "Cu2MgSnTe4", "space_group": "I-4", "property": "point defect", "of": {"defect": "F on Te's site"}, "method": {"name": "HSE06 supercell at one k-point, with the atoms held where r²SCAN+rVV10 left them after a search in PBEsol, and corrected for its size", "program": "VASP 6.6.1, with our DFT code for the band gap and the permittivities, our DFT code for the step to the valence-band top, and pydefect 0.10.1 for the correction", "known_error": "Twenty donors' levels were 0.13 eV from measured ones on average, but the eight deeper than 0.1 eV were 0.3 off and the worst 1.2. Any check of this hybrid's levels against measurement, here or in the notes, used r²SCAN's step from the supercell's highest filled level to the valence-band top. None was repeated with the hybrid's own step, which is used here. That step is calculated in our DFT code, and is taken to be the same in VASP."}, "notes": ["Charges from +1 to −1 were calculated, in a supercell of 48 atoms whose images lie 11.6 Å apart. There, at one mean-value k-point, away from Γ, VASP relaxed eleven defect structures with PBEsol, and then, with r²SCAN+rVV10, the best at each charge that the defect held. A relaxation stops, often at its first step in the second functional, once it is predicted to gain under 4 meV more in the first or 8 meV in the second, and that gain is counted. One that runs out of steps may have up to 50 meV left. The size correction (after Kumagai and Oba) uses a static permittivity of 11.8 to 12.0 by axis, from our DFT code's perturbation theory with r²SCAN. That functional gives this crystal a direct gap of only 0.30 eV, so the permittivity is a rough one, from a coarse k-mesh that avoids the points of high symmetry.", "Only the nearest neighbours are listed, so longer bonds may be left out.", "The remaining notes are on the crystal's structure and ground state.", "The ground state's two gaps alone don't show whether spin–orbit coupling has inverted the bands.", "r²SCAN+rVV10 puts Cu's and Ag's filled d levels too high, so such a compound's gap is typically 0.6 to 1.1 eV too narrow, and can close.", "With spin–orbit coupling a gap in r²SCAN+rVV10 is usually too narrow, unless the bands are inverted, so it needn't be nearer the real one than the gap without."], "structure": {"cell": {"a": 6.178, "c": 12.358}, "sites": [["Cu", "2a", 0, 0, 0], ["Cu", "2c", 0, 0.5, 0.25], ["Mg", "2b", 0, 0, 0.5], ["Sn", "2d", 0, 0.5, 0.75], ["Te", "8g", 0.2196, 0.2509, 0.1233]], "relaxed_in": "r²SCAN+rVV10", "starting_structure": "a calculated one from the Open Quantum Materials Database"}, "values": {"host_band_gap_eV": 0.71, "stable_charges": [1, -1], "further_charges_may_be_stable": true, "transition_levels": [{"charges": "+1/-1", "above_valence_band_eV": 0.32, "below_conduction_band_eV": 0.4}]}, "ground_state": {"method": "r²SCAN+rVV10", "program": "our DFT code", "energy_above_hull_meV_per_atom": 30, "magnetic_order": "none"}, "notes_on_the_results": {"notes": ["VASP then ran HSE06 on three of the defect's structures and on the perfect cell, with the atoms held. Those are the states that were stable in r²SCAN or might become so, and the hybrid hasn't tested any other charge. The valence-band top is the perfect cell's highest level, moved by HSE06's own step from its k-point to the true top, and the gap of 0.7 eV is HSE06's by our DFT code. These values leave out spin–orbit coupling, which narrows the ground state's gap by 0.15 eV. The step from the perfect cell's highest filled level to the valence-band top is 0.36 eV, by two HSE06 runs in our DFT code on r²SCAN+rVV10's structures: the perfect supercell at its one k-point, and the crystal's own cell on a k-mesh. Having only one k-point shifts that level, usually downwards through the exact exchange, and counting the step from it cancels that error.", "As the Fermi level rises through the gap, the defect's charge goes from +1 to −1. (+1/−1) lies 0.32 eV above the valence-band top and 0.40 eV below the conduction-band bottom. It takes more than one electron at once, but there the charge 0 lies 0.09 eV higher, so near that a negative U isn't shown.", "Counting from the valence-band top, the study from r²SCAN+rVV10's energies, in the same gap, has (+1/−1) at 0.30 eV.", "At a charge of +1, it has 1 Mg at 1.91 Å and 1 Sn at 2.18 Å, where Te had 2 Cu at 2.57 Å, 1 Mg at 2.77 Å and 1 Sn at 2.80 Å (of which 2 Cu are now 3.79 to 4.10 Å away), and lies 1.2 Å off the site, and 2 Cu atoms have moved 0.6 to 0.7 Å away from the defect's site. At a charge of −1, it has 1 Mg at 1.84 Å and 1 Cu at 2.13 Å, where Te had 2 Cu at 2.57 Å, 1 Mg at 2.77 Å and 1 Sn at 2.80 Å (of which 1 Cu is now 3.89 Å away and 1 Sn is now 3.08 Å away), and lies 1.1 Å off the site."]}, "run_times": {"this_property": ["Our DFT code, r²SCAN single point, 2 runs (8 atoms): 8 s (36 k-points) and 13 s (144 k-points) on 4 vCPUs (AMD EPYC).", "Our DFT code, r²SCAN single point with band energies, 3 runs (8 atoms, 5×5×5 k-mesh): from 11 s (bands at 3 k-points) to 29 s (bands at 80 k-points) on 4 vCPUs (AMD EPYC), summing to 53 s.", "Our DFT code, HSE06 single point with band energies, 2 runs (8 atoms, 75 k-points): 70 s (bands at 3 k-points) and 91 s (bands at 2 k-points) on 16 vCPUs.", "Our DFT code, HSE06 single point (8 atoms, 75 k-points): 54 s on 16 vCPUs (Intel Xeon).", "Our DFT code, r²SCAN single point with band energies (8 atoms, 75 k-points, bands at 4 k-points): 14 s on 4 vCPUs (Intel Xeon).", "Our DFT code, r²SCAN DFPT permittivity and Born charges with their ground state (8 atoms, 32 k-points): 14 min on 4 vCPUs (Intel Xeon).", "Our DFT code, r²SCAN DFPT Γ-point phonons with their ground state (8 atoms, 32 k-points): 14 min on 16 vCPUs (Intel Xeon).", "pydefect, finite-size charge corrections, 12 runs: 2 s each on 4 vCPUs, summing to 24 s.", "Our DFT code, HSE06 single point of the perfect supercell for the step to the valence-band top (48 atoms, 1 k-point): 39 s on 16 vCPUs (Intel Xeon).", "Our DFT code, HSE06 single point with band edges for the step to the valence-band top (8 atoms, 100 k-points): 23 s on 16 vCPUs (Intel Xeon).", "Its runs, timed or not, include those on the perfect crystal, and the semilocal search for the defect's structures."]}}